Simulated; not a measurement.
{"formula": "YMgNi", "space_group": "Pmma", "property": "electric field gradients and quadrupole couplings", "method": {"name": "r²SCAN", "program": "our DFT code", "known_error": "In our tests on 74 crystals, 83 quadrupole couplings of various elements lay typically 10% from the measured ones, and within 25% four times in five, though small ones can be far off."}, "notes": ["The gradients are for atoms at rest. Vzz is the tensor's principal value of largest size. A coupling is the size of eQVzz/h, for the isotope's tabulated quadrupole moment Q (Stone, IAEA, INDC(NDS)-0833, 2021). A site's number counts its element's sites in the structure's order."], "caution": "Some of these results are doubtful; see the notes after them.", "values": {"sites": {"Y1": {"Vzz_1e21_V_per_m2": 1.89, "asymmetry": 0.12}, "Y2": {"Vzz_1e21_V_per_m2": 3.89, "asymmetry": 0.55}, "Mg1": {"Vzz_1e21_V_per_m2": 0.67, "asymmetry": 0.52, "Vzz_axis": "along a", "isotope": "25Mg", "quadrupole_coupling_size_MHz": 3.21, "highest_NQR_line_MHz": 0.92}, "Mg2": {"Vzz_1e21_V_per_m2": 0.73, "asymmetry": 0.39, "Vzz_axis": "at 74° to its shortest bond (to Ni)", "isotope": "25Mg", "quadrupole_coupling_size_MHz": 3.52, "highest_NQR_line_MHz": 1.03}, "Ni1": {"Vzz_1e21_V_per_m2": -1.78, "asymmetry": 0.91, "isotope": "61Ni", "quadrupole_coupling_size_MHz": 6.96, "highest_NQR_line_MHz": 3.93}, "Ni2": {"Vzz_1e21_V_per_m2": 3.2, "asymmetry": 0.34, "isotope": "61Ni", "quadrupole_coupling_size_MHz": 12.5, "highest_NQR_line_MHz": 6.39}}}, "structure": {"cell": {"a": 12.595, "b": 3.92, "c": 7.436}, "sites": [["Y", "2e", 0.25, 0, 0.1416], ["Y", "4i", 0.0444, 0, 0.7726], ["Mg", "2f", 0.25, 0.5, 0.7963], ["Mg", "4j", 0.1288, 0.5, 0.4322], ["Ni", "2e", 0.25, 0, 0.5608], ["Ni", "4j", 0.0888, 0.5, 0.0551]], "relaxed_in": "r²SCAN", "starting_structure": "a calculated one from the Alexandria database"}, "ground_state": {"method": "r²SCAN", "program": "our DFT code", "energy_above_hull_meV_per_atom": 23, "magnetic_order": "none"}, "notes_on_the_results": {"notes": ["The gradient at Ni1 and Ni2 is less sure than the known error says. In our repeats of gradients over 0.3 × 10²¹ V/m² that passed our other checks, our DFT code's and VASP's sizes differed by over a quarter at 17 of 48 sites of Ni and 12 of 44 of Ir, against 4% of all others.", "At Y1, Y2, Ni1 and Ni2, a coarser mesh of k-points may change the gradient by up to a quarter, or by 0.04 × 10²¹ V/m² where it is small.", "Where the asymmetry is near 1, Vzz's sign and axis say little.", "The remaining notes are on the crystal's structure and ground state.", "The crystal lies 23 meV per atom above another structure of this formula, one built by analogy in space group Cmcm."]}, "run_times": {"this_property": ["Our DFT code, r²SCAN single point with electric field gradients, 2 runs (18 atoms): 27 s (240 k-points) and 52 s (520 k-points) on 16 vCPUs (Intel Xeon)."]}}